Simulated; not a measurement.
{"formula": "MnTiSe3", "space_group": "C2/m", "property": "relaxed structure and formation energy", "method": {"name": "r²SCAN", "program": "dft", "known_error": "On compounds other than oxides and halides in our tests, it missed measured formation enthalpies by 0.06 eV per atom and volumes by 1.6% on average. Its competing phases and elements may have used any of our builds. Put on one zero, their energies agreed within 0.13 meV per atom in nine of ten, but about one magnetic run in fifty ended in another state."}, "notes": ["The hull is built from a list of measured and predicted phases of these elements, in the same method. Most of those were relaxed by a learned potential and then loosely by DFT, which in a few left the potential's cell as it was.", "In our tests the cohesive energies of 22 transition metals missed by 0.4 eV per atom on average, and a compound carries its elements' errors in proportion.", "A label such as Se1 counts that element's sites, in the structure's order.", "Our list of phases has no other structure of this formula, so none was compared.", "Its gap is called direct or indirect in the zone of the magnetic cell, which is twice as large as the crystal's primitive cell and folds its bands.", "r²SCAN can choose the wrong magnetic order, or give one to a crystal that really has none."], "caution": "Some of these results are doubtful; see the notes after them.", "values": {"formation_energy_eV_per_atom": -1.05, "energy_above_hull_meV_per_atom": 105, "cohesive_energy_eV_per_atom": 4.15, "band_gap_eV": 0.08, "gap_is_direct": true, "least_direct_gap_eV": 0.08, "density_g_per_cm3": 5.05, "volume_Å3_per_atom": 22.34, "magnetic_order": "antiferromagnetic", "kind_of_order_is_decided_in_this_method": false, "net_moment_μB_per_formula_unit": 0.0, "dimensions_of_bonding": 3, "is_polar": false, "nearest_neighbours_Å": {"Ti–Se": 2.56, "Mn–Se": 2.61}, "neighbours": {"Mn": "6 Se (2 at 2.61, 2 at 2.68 and 2 at 2.69 Å) [MnSe₆ octahedron, angles 84 to 93°]", "Ti": "6 Se (2 at 2.56, 2 at 2.57 and 2 at 2.58 Å) [TiSe₆ octahedron, angles 85 to 95°]", "Se1": "2 Ti at 2.56 Å and 2 Mn at 2.68 Å", "Se2": "2 Ti at 2.57 and 2.58 Å and 2 Mn at 2.61 and 2.69 Å"}, "shortest_distances_of_other_pairs_Å": {"Ti–Ti": 3.7, "Mn–Ti": 3.71, "Mn–Mn": 3.71}, "lowest_mixture_of_other_formulas": [{"formula": "TiSe2", "space_group": "P-3m1", "share_of_atoms": 0.6, "formation_energy_eV_per_atom": -1.297, "structure_is_from": "the Materials Project"}, {"formula": "MnSe", "space_group": "F-43m", "share_of_atoms": 0.4, "formation_energy_eV_per_atom": -0.94, "structure_is_from": "the Materials Project"}], "energy_above_that_mixture_meV_per_atom": 105}, "structure": {"cell": {"a": 6.392, "b": 11.482, "c": 6.46, "beta": 109.53}, "sites": [["Mn", "4g", 0, 0.1615, 0], ["Ti", "4h", 0, 0.339, 0.5], ["Se", "4i", 0.2663, 0, 0.2569], ["Se", "8j", 0.2486, 0.3189, 0.2598]], "relaxed_in": "r²SCAN", "before_relaxation": {"source": "a calculated one from the Alexandria database", "space_group": "C2/m", "cell": {"a": 6.332, "b": 11.531, "c": 6.484, "beta": 110.58}, "sites": [["Mn", "4g", 0, 0.1597, 0], ["Ti", "4h", 0, 0.3378, 0.5], ["Se", "4i", 0.2381, 0, 0.2761], ["Se", "8j", 0.2433, 0.3189, 0.2517]]}}, "notes_on_the_results": {"notes": ["DFT reaches this structure both by itself and after a learned potential has taken the relaxation's first steps. No distortion of lower symmetry was looked for, except any that an order of spins or orbitals brings, so the crystal may be unstable against one.", "Through its 6 Se, Mn shares edges with 3 Mn and 4 Ti, and corners with 4 Ti. Through its 6 Se, Ti shares edges with 4 Mn and 3 Ti, and corners with 4 Mn.", "The formation energy is relative to antiferromagnetic δ-Mn (lower in r²SCAN than its usual form), ω-Ti (lower in r²SCAN than its usual form) and trigonal Se.", "The MnSe in the mixture lies 40 meV per atom below its usual form, which is in space group Fm-3m (COD 1541251).", "The magnetic order is undecided, since the lowest states are too close to rank with confidence.", "Calculated moments can open a gap as narrow as this crystal's in one that is really a metal, as r²SCAN's do in TaSe₂, though a real gap may also be wider."]}, "run_times": {"relaxation_and_ground_state": ["The learned potential PET-OMat, first guess at the structure, which DFT may not use (10 atoms): 12 s on 4 vCPUs (Intel Xeon).", "r²SCAN single point, 2 runs (10 atoms, spin-polarised): 19 s (40 k-points) and 20 s (36 k-points) on 4 vCPUs.", "r²SCAN single point, 17 runs (spin-polarised): from 11 s (10 atoms, 6×6×6 k-mesh, light settings) to 55 s (20 atoms, 256 k-points) on 16 vCPUs, summing to 6.2 min.", "r²SCAN relaxation, 2 runs (10 atoms, spin-polarised, 6 steps): 18 s (80 k-points) and 27 s (192 k-points) on 16 vCPUs (AMD EPYC).", "r²SCAN single point with band energies, 2 runs (20 atoms, 256 k-points, spin-polarised): 41 s (bands at 5 k-points) and 87 s (bands at 150 k-points) on 16 vCPUs (AMD EPYC).", "Together these used 2.5 vCPU-hours."]}}